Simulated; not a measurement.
{"formula": "Ca2LaScSe4", "space_group": "P2/m", "property": "band gap", "method": {"name": "HSE06, without phonons or spin–orbit coupling", "program": "dft", "known_error": "In our tests HSE06 closed several narrow gaps, of up to 0.3 eV, and an optical one of 0.75 eV. A zero can also be false where the real crystal has a lower symmetry."}, "notes": ["The calculation keeps the crystal's symmetry, so it could miss a gap that needs orbitals or charges to order, or atoms to pair."], "values": {"band_gap_eV": 0.0}, "structure": {"cell": {"a": 7.122, "b": 4.104, "c": 7.208, "beta": 109.16}, "sites": [["Ca", "1a", 0, 0, 0], ["Ca", "1e", 0.5, 0.5, 0], ["La", "1f", 0, 0.5, 0.5], ["Sc", "1g", 0.5, 0, 0.5], ["Se", "2m", 0.2669, 0, 0.7533], ["Se", "2n", 0.2678, 0.5, 0.2584]], "relaxed_in": "r²SCAN+rVV10", "starting_structure": "a calculated one from the Alexandria database"}, "ground_state": {"method": "r²SCAN+rVV10", "program": "dft", "energy_above_hull_meV_per_atom": 88, "band_gap_eV": 0.0, "magnetic_order": "none"}, "run_times": {"this_property": ["HSE06 single point with band energies (8 atoms, 80 k-points, bands at 11 k-points): 30 s on 16 vCPUs (AMD EPYC)."]}}